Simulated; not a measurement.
{"material": "amorphous SiO₂/largely crystalline HfO₂ with an oxide layer of 75% Al and 25% La", "family": "dipole layers between amorphous silica and largely crystalline hafnia", "design": {"dopant": "Al", "codopant": "La", "share": 25}, "added_cations_1e14_per_cm2": {"Al": 5.44, "La": 1.81}, "method": "Learned potentials made this structure. NEP89 quenched the two films, and PET-MAD relaxed them, and then, with every mass set to 25 u, melted the middle of the stack at 5000 K, held it at 3200 K for 4.5 ps, cooled it to 1400 K in 9 ps and then to 100 K, and relaxed it. r²SCAN at 500 eV (PAW, Γ point, dipole correction) then relaxed it for up to 12 steps, towards 0.12 eV/Å. Atoms tagged 0 stayed where the potentials put them, and those tagged 2 moved as one body. The undoped stacks' and crystalline oxides' values were calculated beforehand in the DFT code, with the same PAW files. A threshold shift is the vacuum step of a blank, which is the same stack with a layer of HfO₂, less this stack's.", "check_against_measurements": "This method missed its check: for six elements, differences between mean shifts were 0.32 V off, where 0.25 was allowed and predicting no change gives 0.44. That supports a large change's direction, and not its size. The other quantities are unchecked. Measured with Al alone, in other stacks: +40 mV for each 10¹⁴/cm² (Suarez-Segovia et al., IEEE Electron Device Letters), and +0.12 V for 0.56 nm of its oxide (Zheng et al., IEEE Transactions on Electron Devices, 2022).", "limits": "There is no silicon channel, gate metal or fixed charge, and the layer was put at the interface by hand. The potentials have no explicit long-range electrostatics. PET-MAD's energies favour large dipoles more than r²SCAN's do, so it probably exaggerates differences between layers. The slab's free faces can set its gap. The melt's height is fixed by an assumed volume for each oxide, which the added thickness mostly repeats.", "note": "This is one small glass. Its step scatters from glass to glass by 0.6 to 1.2 V, depending on the layer, so only the mean of many is a prediction. A state's shares are as the DFT code divides it among the atoms, and another division would give other shares.", "zero_of_the_shifts": "The blank only adds HfO₂ to HfO₂, which should shift nothing, yet its vacuum step lies 0.26 ± 0.05 V from that of the stack with no layer, for an unknown cause. So the zero of these shifts is unsure by about that much, and those from the blank were mostly more negative than the measured ones. This layer's mean shift is negative from the blank and positive from the stack with no layer, so the calculation doesn't show which way it moves a threshold.", "threshold_shift_of_all_cells_V": {"mean": -0.22, "standard_error": 0.081, "cells": 126, "mean_from_the_stack_with_no_layer": 0.052}, "r2SCAN": {"vacuum_step_hafnia_less_silica_eV": -0.426, "slab_gap_eV": 4.08, "highest_filled_state_shares": {"O": 0.94, "Si": 0.0, "Hf": 0.05, "La": 0.0, "Al": 0.0}, "lowest_empty_state_shares": {"O": 0.37, "Si": 0.0, "Hf": 0.41, "La": 0.21, "Al": 0.0}, "threshold_shift_V": -0.028, "largest_force_left_eV_per_angstrom": 0.119, "dopants": {"Al": {"effective_coordination_number": 3.97, "oxygen_bond_angstrom": 1.791, "share_of_its_oxygens_on_Si": 0.45, "share_of_its_oxygens_on_Hf": 0.45}, "La": {"effective_coordination_number": 5.7, "oxygen_bond_angstrom": 2.427, "share_of_its_oxygens_on_Si": 0.46, "share_of_its_oxygens_on_Hf": 0.38}}, "Si_O_Si_bridges": 39, "oxygens_on_one_Si": 18, "O_O_bonds": 0}, "structure_from_the_learned_potentials": {"cell_angstrom": [10.5, 10.5, 29.0], "elements": "O O Si Si Si O O O Si O O Si O O Si O Si O Si Si O O O O O Si O Si O O O O Si O Si Si O O Si O O O O Si O O O O O O Si O O Si O O O O O O Si O Si O Si Si O O O Si Si O O O O O O O Hf O O Hf O Hf O Hf Hf O Hf O Hf Hf O O Hf O O O Hf O O O O O O Hf O O Hf O O Hf O O Hf O Hf O Hf O Hf Hf Hf O Hf O Hf O O O Hf O O O O O O O O O Hf O O Hf La Al O O O O Al Al O O Al Al O O O O Al La O O", "tags": "11100011100110011011101000011110000000100010011110101111001111101011100022111121112122111221121122212221122111211111211112212211121212112211111211111111111111111111", "positions_angstrom": [[7.781, 3.621, 9.467], [9.285, 0.195, 11.006], [1.649, 7.985, 10.564], [5.177, 0.056, 6.911], [10.236, 8.836, 7.297], [8.065, 0.122, 8.61], [9.54, 4.827, 14.034], [2.42, 9.106, 9.631], [9.376, 0.098, 16.538], [1.141, 4.42, 7.691], [4.697, 5.555, 5.73], [0.29, 10.466, 11.568], [6.457, 8.951, 12.718], [2.021, 5.082, 5.326], [1.091, 3.98, 6.124], [5.323, 7.863, 10.627], [5.992, 10.058, 13.797], [6.965, 6.523, 6.874], [8.863, 9.79, 9.736], [6.158, 3.778, 9.315], [1.39, 6.68, 9.565], [5.476, 10.496, 8.474], [8.13, 6.402, 9.363], [4.266, 1.364, 6.512], [8.49, 2.088, 6.881], [3.159, 6.142, 5.856], [2.283, 10.496, 5.541], [5.2, 0.82, 9.821], [2.503, 7.389, 11.887], [1.162, 0.776, 10.475], [6.233, 4.904, 10.58], [9.384, 10.019, 6.501], [2.674, 8.983, 6.054], [4.204, 9.258, 6.632], [2.622, 1.268, 6.524], [8.585, 3.684, 6.538], [8.774, 4.814, 7.718], [2.877, 6.382, 7.444], [2.337, 0.251, 9.54], [6.706, 0.15, 6.305], [2.934, 7.616, 5.172], [1.292, 8.655, 6.886], [4.385, 10.364, 13.93], [8.154, 0.487, 7.032], [1.854, 2.555, 5.946], [7.822, 8.726, 10.357], [3.073, 4.714, 9.485], [9.395, 9.02, 16.564], [8.717, 5.06, 11.6], [9.471, 7.399, 7.104], [7.887, 5.078, 10.266], [7.084, 4.106, 5.947], [7.254, 6.039, 14.6], [3.208, 9.921, 15.006], [5.463, 2.401, 9.588], [8.944, 2.628, 12.818], [10.009, 3.853, 5.691], [5.543, 4.683, 8.094], [6.266, 9.196, 15.156], [0.513, 8.829, 11.383], [8.284, 4.88, 15.061], [3.67, 0.782, 10.248], [6.375, 8.955, 11.082], [2.164, 1.002, 8.084], [9.584, 4.07, 12.553], [2.068, 5.464, 8.507], [5.052, 3.699, 14.954], [6.081, 0.086, 10.927], [3.437, 4.543, 12.949], [8.352, 6.4, 7.737], [6.032, 5.204, 6.621], [10.206, 9.215, 8.878], [9.369, 3.32, 22.183], [1.864, 10.18, 21.564], [10.123, 1.776, 20.18], [7.604, 1.032, 19.921], [2.334, 8.7, 14.477], [2.635, 8.351, 20.129], [3.306, 8.581, 22.013], [2.261, 7.026, 17.984], [10.187, 0.647, 17.859], [3.432, 8.72, 18.329], [9.948, 8.664, 23.828], [5.926, 3.61, 21.043], [1.894, 1.586, 23.489], [3.075, 1.544, 21.826], [8.641, 8.16, 18.326], [5.013, 5.579, 20.972], [8.696, 1.92, 18.599], [4.123, 3.362, 21.979], [8.681, 1.401, 21.978], [0.758, 0.04, 19.793], [7.401, 6.847, 21.37], [6.805, 4.737, 22.723], [6.017, 0.03, 20.885], [7.667, 3.349, 15.18], [9.76, 7.014, 21.942], [7.207, 7.727, 23.754], [5.931, 6.601, 22.802], [4.778, 3.693, 18.515], [9.874, 10.156, 21.688], [1.499, 3.536, 21.689], [1.975, 8.632, 23.643], [7.772, 4.207, 20.272], [2.222, 0.629, 15.387], [0.62, 6.907, 23.403], [1.718, 6.796, 21.704], [2.161, 1.754, 20.062], [8.697, 5.015, 18.592], [2.416, 5.152, 19.805], [1.887, 5.011, 23.712], [6.0, 10.141, 17.013], [2.212, 3.156, 17.999], [6.847, 8.288, 17.222], [3.638, 1.782, 18.495], [7.852, 0.628, 17.031], [8.714, 5.224, 21.944], [8.917, 5.27, 16.476], [1.027, 3.477, 19.66], [9.675, 1.075, 15.221], [3.87, 5.498, 18.196], [3.018, 5.157, 22.004], [0.506, 3.369, 23.383], [3.179, 5.086, 16.335], [8.377, 8.524, 22.349], [9.89, 1.404, 23.671], [6.022, 7.128, 15.603], [10.231, 5.142, 20.193], [6.734, 2.098, 22.009], [7.374, 10.317, 22.347], [5.87, 3.468, 16.667], [9.91, 5.195, 23.724], [5.103, 1.545, 17.008], [5.391, 8.372, 21.566], [7.542, 3.372, 17.857], [10.432, 8.74, 19.437], [3.936, 6.747, 23.064], [4.302, 0.005, 22.251], [2.379, 10.469, 18.439], [7.406, 8.897, 19.901], [1.009, 6.907, 19.663], [5.087, 9.952, 18.828], [4.78, 1.672, 20.204], [0.682, 10.254, 23.277], [0.888, 4.703, 16.242], [8.214, 1.928, 14.21], [10.113, 3.49, 18.169], [0.578, 4.09, 11.998], [4.344, 6.721, 14.38], [4.804, 7.235, 18.836], [0.934, 1.352, 14.466], [3.922, 4.95, 14.652], [1.683, 5.81, 14.226], [7.488, 6.547, 18.879], [2.615, 7.223, 13.696], [1.743, 4.278, 13.233], [6.901, 0.863, 13.965], [1.264, 3.091, 14.5], [0.604, 0.499, 13.018], [5.644, 5.599, 16.866], [6.264, 7.38, 19.993], [4.166, 5.905, 11.031], [10.027, 6.623, 18.222], [4.034, 9.371, 16.396]]}, "structure_after_r2SCAN": {"cell_angstrom": [10.5, 10.5, 29.0], "elements": "O O Si Si Si O O O Si O O Si O O Si O Si O Si Si O O O O O Si O Si O O O O Si O Si Si O O Si O O O O Si O O O O O O Si O O Si O O O O O O Si O Si O Si Si O O O Si Si O O O O O O O Hf O O Hf O Hf O Hf Hf O Hf O Hf Hf O O Hf O O O Hf O O O O O O Hf O O Hf O O Hf O O Hf O Hf O Hf O Hf Hf Hf O Hf O Hf O O O Hf O O O O O O O O O Hf O O Hf La Al O O O O Al Al O O Al Al O O O O Al La O O", "tags": "11100011100110011011101000011110000000100010011110101111001111101011100022111121112122111221121122212221122111211111211112212211121212112211111211111111111111111111", "positions_angstrom": [[7.78, 3.66, 9.495], [9.295, 0.233, 10.984], [1.657, 8.029, 10.569], [5.177, 0.056, 6.911], [10.236, 8.836, 7.297], [8.065, 0.122, 8.61], [9.501, 4.983, 14.048], [2.422, 9.147, 9.631], [9.318, 0.236, 16.558], [1.141, 4.42, 7.691], [4.697, 5.555, 5.73], [0.288, 10.514, 11.58], [6.506, 9.046, 12.758], [2.021, 5.082, 5.326], [1.091, 3.98, 6.124], [5.349, 7.884, 10.707], [6.008, 10.169, 13.806], [6.965, 6.523, 6.874], [8.871, 9.802, 9.737], [6.157, 3.79, 9.316], [1.43, 6.709, 9.574], [5.476, 10.496, 8.474], [8.116, 6.424, 9.354], [4.266, 1.364, 6.512], [8.49, 2.088, 6.881], [3.159, 6.142, 5.856], [2.283, 10.496, 5.541], [5.206, 0.83, 9.815], [2.518, 7.457, 11.89], [1.176, 0.818, 10.494], [6.195, 4.924, 10.568], [9.384, 10.019, 6.501], [2.674, 8.983, 6.054], [4.204, 9.258, 6.632], [2.622, 1.268, 6.524], [8.585, 3.684, 6.538], [8.774, 4.814, 7.718], [2.877, 6.382, 7.444], [2.341, 0.288, 9.552], [6.706, 0.15, 6.305], [2.934, 7.616, 5.172], [1.292, 8.655, 6.886], [4.401, 10.499, 13.917], [8.154, 0.487, 7.032], [1.854, 2.555, 5.946], [7.838, 8.747, 10.385], [3.068, 4.703, 9.481], [9.337, 9.16, 16.59], [8.643, 5.153, 11.633], [9.471, 7.399, 7.104], [7.849, 5.123, 10.28], [7.084, 4.106, 5.947], [7.199, 6.172, 14.616], [3.202, 10.066, 14.972], [5.49, 2.397, 9.551], [8.971, 2.747, 12.842], [10.009, 3.853, 5.691], [5.543, 4.683, 8.094], [6.232, 9.325, 15.181], [0.524, 8.88, 11.389], [8.234, 5.011, 15.064], [3.678, 0.829, 10.244], [6.399, 8.99, 11.125], [2.164, 1.002, 8.084], [9.568, 4.206, 12.579], [2.068, 5.464, 8.507], [5.068, 3.838, 14.939], [6.081, 0.11, 10.93], [3.401, 4.661, 12.99], [8.352, 6.4, 7.737], [6.032, 5.204, 6.621], [10.206, 9.215, 8.878], [9.282, 3.469, 22.189], [1.776, 10.33, 21.57], [10.03, 1.929, 20.198], [7.508, 1.174, 19.921], [2.345, 8.845, 14.422], [2.57, 8.488, 20.125], [3.218, 8.73, 22.018], [2.204, 7.148, 17.963], [10.114, 0.778, 17.894], [3.354, 8.861, 18.323], [9.86, 8.813, 23.833], [5.848, 3.76, 21.076], [1.807, 1.735, 23.495], [2.988, 1.693, 21.832], [8.582, 8.304, 18.356], [4.94, 5.736, 20.957], [8.611, 2.068, 18.619], [4.036, 3.512, 21.984], [8.593, 1.55, 21.984], [0.674, 0.193, 19.799], [7.31, 6.994, 21.381], [6.717, 4.886, 22.729], [5.924, 0.17, 20.892], [7.647, 3.475, 15.174], [9.673, 7.163, 21.948], [7.119, 7.876, 23.76], [5.844, 6.75, 22.808], [4.695, 3.821, 18.519], [9.787, 10.304, 21.693], [1.411, 3.685, 21.695], [1.888, 8.781, 23.648], [7.689, 4.33, 20.264], [2.217, 0.776, 15.343], [0.533, 7.056, 23.408], [1.63, 6.945, 21.71], [2.07, 1.905, 20.068], [8.626, 5.154, 18.596], [2.34, 5.302, 19.81], [1.799, 5.16, 23.718], [5.935, 10.283, 17.027], [2.131, 3.314, 18.019], [6.797, 8.436, 17.253], [3.549, 1.934, 18.498], [7.793, 0.778, 17.032], [8.626, 5.373, 21.95], [8.848, 5.412, 16.485], [0.941, 3.625, 19.673], [9.652, 1.2, 15.241], [3.819, 5.639, 18.207], [2.93, 5.306, 22.009], [0.418, 3.518, 23.389], [3.148, 5.17, 16.342], [8.289, 8.673, 22.355], [9.802, 1.553, 23.677], [5.987, 7.263, 15.644], [10.147, 5.297, 20.216], [6.648, 2.243, 22.02], [7.286, 10.466, 22.353], [5.806, 3.589, 16.68], [9.823, 5.344, 23.73], [5.03, 1.683, 17.017], [5.303, 8.521, 21.571], [7.473, 3.508, 17.844], [10.376, 8.875, 19.466], [3.848, 6.896, 23.07], [4.214, 0.154, 22.256], [2.304, 10.606, 18.457], [7.346, 9.039, 19.93], [0.946, 7.044, 19.665], [5.013, 10.08, 18.828], [4.676, 1.802, 20.215], [0.594, 10.403, 23.283], [0.832, 4.904, 16.264], [8.215, 2.058, 14.225], [10.032, 3.63, 18.191], [0.554, 4.283, 12.011], [4.308, 6.846, 14.422], [4.744, 7.389, 18.834], [0.893, 1.477, 14.455], [3.917, 5.07, 14.681], [1.648, 5.957, 14.246], [7.433, 6.694, 18.902], [2.611, 7.338, 13.7], [1.703, 4.421, 13.268], [6.925, 0.97, 13.964], [1.202, 3.221, 14.5], [0.567, 0.576, 13.028], [5.578, 5.734, 16.899], [6.183, 7.523, 20.002], [4.127, 5.927, 11.034], [9.974, 6.757, 18.22], [3.979, 9.525, 16.388]]}, "run_times": ["melt and quench of 2 cells with the learned potential PET-MAD, 64 runs (164 atoms): 3,128 to 5,920 s each on 4 vCPUs (AMD EPYC).", "r²SCAN relaxation, 128 runs (164 atoms): 128 to 1,549 s each on 16 vCPUs (AMD EPYC, Intel Xeon).", "HSE06 single point, 4 runs (164 atoms): 584 to 747 s each on 16 vCPUs (Intel Xeon)."]}